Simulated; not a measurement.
{"formula": "Cd3Se2S", "space_group": "Cc", "property": "point defect", "of": {"defect": "S vacancy"}, "method": {"name": "r²SCAN+rVV10 supercell at one k-point, searched from several starting structures in PBEsol, corrected for its size, and set against HSE06's band edges", "program": "VASP 6.6.1, with our DFT code for the band edges and the permittivity, and pydefect 0.10.1 for the correction", "known_error": "Seven anion vacancies' levels were 0.6 eV from measured ones on average; formation energies were 0.5 eV off for Schottky and Frenkel pairs, nearly all in halides, and a like calculation of neutral oxygen vacancies was 0.8 eV off."}, "notes": ["Charges from +2 to 0 were calculated, in a supercell of 48 atoms whose images lie 11.2 Å apart. There, at one mean-value k-point, away from Γ, VASP relaxed seven defect structures with PBEsol, and then, with r²SCAN+rVV10, the best at each charge that the defect held. A relaxation stops, often at its first step in the second functional, once it is predicted to gain under 4 meV more in the first or 8 meV in the second, and that gain is counted. One that runs out of steps may have up to 50 meV left. The size correction (after Kumagai and Oba) uses a static permittivity of 9.6.", "The remaining notes are on the crystal's structure and ground state.", "The gap in r²SCAN+rVV10 is typically 20 to 30% too narrow, by our tests."], "caution": "Some of these results are doubtful; see the notes after them.", "structure": {"cell": {"a": 7.366, "b": 12.766, "c": 7.362, "beta": 109.42}, "sites": [["Cd", "4a", 0, 0.0779, 0], ["Cd", "4a", 0.0025, 0.2439, 0.5121], ["Cd", "4a", 0.0154, 0.4163, 0.0131], ["Se", "4a", 0.3802, 0.084, 0.1332], ["Se", "4a", 0.3814, 0.2524, 0.6327], ["S", "4a", 0.3809, 0.4185, 0.1338]], "relaxed_in": "r²SCAN+rVV10", "starting_structure": "a calculated one from the Alexandria database"}, "values": {"host_band_gap_eV": 1.69, "stable_charges": [2, 0], "further_charges_may_be_stable": true, "transition_levels": [{"charges": "+2/0", "above_valence_band_eV": 0.92, "below_conduction_band_eV": 0.77}], "formation_energy_with_fermi_level_at_valence_band_top_eV": {"+2": -0.47, "0": 1.37}, "formation_energy_with_fermi_level_in_mid_gap_eV": 1.22, "growth_for_these_energies": {"favours_the_defect": "most", "chemical_potentials_from_elements_at_0_K_eV": {"S": -1.57}, "in_equilibrium_with": ["elemental Cd", "solid CdSe from the Materials Project"]}, "opposite_growth": {"chemical_potentials_from_elements_at_0_K_eV": {"S": -0.12}, "in_equilibrium_with": ["elemental Se", "solid CdS from the Materials Project"], "adds_to_formation_energy_eV": 1.45}}, "ground_state": {"method": "r²SCAN+rVV10", "program": "our DFT code", "energy_above_hull_meV_per_atom": 3, "magnetic_order": "none"}, "notes_on_the_results": {"notes": ["Aligned by the mean electrostatic potential, HSE06's valence-band top lies 0.29 eV below r²SCAN+rVV10's, and its conduction-band bottom 0.25 eV above r²SCAN+rVV10's, whose gap is 1.14 eV with the supercell's settings. Unless it is said below, a deep level stays put while those edges move, so its depth changes by that edge's shift.", "The level (+2/0) takes more than one electron at once (negative U), and there the charge +1 lies 0.70 eV higher by a hydrogen-like estimate.", "At a charge of +2, its 4 nearest Cd (at first 2.54 Å away) move about 0.65 Å outwards. At a charge of 0, its 4 nearest Cd (at first 2.54 Å away) move by up to 0.6 Å outwards and 0.6 Å inwards.", "These energies put the crystal 3 meV per atom above its competing phases of other formulas, which is within the functional's error, so it is taken as level with them, which narrows the chemical potentials' range or fixes them.", "No run was made at a negative charge, since the search stops where PBEsol shows no level of the defect's own for more electrons, so such a state isn't ruled out.", "With the Fermi level less than 0.24 eV above the valence-band top its energy is below zero, so it would form until it had pushed the Fermi level back."]}, "run_times": {"this_property": ["Our DFT code, r²SCAN single point, 2 runs (12 atoms): 14 s (3×3×3 k-mesh) and 37 s (5×5×5 k-mesh) on 4 vCPUs (AMD EPYC).", "Our DFT code, r²SCAN single point with band energies (12 atoms, 3×3×3 k-mesh, bands at 78 k-points): 16 s on 16 vCPUs (AMD EPYC).", "Our DFT code, r²SCAN single point with band energies, 2 runs (12 atoms): 17 s (4×4×4 k-mesh, bands at 4 k-points) and 18 s (3×3×3 k-mesh, bands at 11 k-points) on 4 vCPUs (AMD EPYC).", "Our DFT code, HSE06 single point with band energies (12 atoms, 60 k-points, bands at 1 k-point): 3.4 min on 16 vCPUs (AMD EPYC).", "Our DFT code, r²SCAN DFPT Γ-point phonons, permittivity and Born charges with their ground state (12 atoms, 80 k-points, 6×6×6 k-mesh for the density and further k-points of its own for the field's response): 5.8 min on 16 vCPUs (AMD EPYC).", "pydefect, finite-size charge corrections, 5 runs: 2 to 3 s each on 4 vCPUs, summing to 11 s.", "Its runs, timed or not, include those on the perfect crystal, and any on an element, but not those behind its hull of competing phases."]}}